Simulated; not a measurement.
{"formula": "Zr6Zn23B", "space_group": "Fm-3m", "property": "electric field gradients and quadrupole couplings", "method": {"name": "r²SCAN", "program": "dft", "known_error": "In our tests on 74 crystals, 83 quadrupole couplings of various elements lay typically 10% from the measured ones, and within 25% four times in five, though small ones can be far off."}, "notes": ["The gradients are for atoms at rest. Vzz is the tensor's principal value of largest size. A coupling is the size of eQVzz/h, for the isotope's tabulated quadrupole moment Q (Stone, IAEA, INDC(NDS)-0833, 2021). A site's number counts its element's sites in the structure's order."], "caution": "Some of these results are doubtful; see the notes after them.", "structure": {"cell": {"a": 12.184}, "sites": [["Zr", "24e", 0.3039, 0, 0], ["Zn", "4a", 0, 0, 0], ["Zn", "24d", 0, 0.25, 0.25], ["Zn", "32f", 0.1216, 0.1216, 0.1216], ["Zn", "32f", 0.331, 0.331, 0.331], ["B", "4b", 0.5, 0.5, 0.5]], "relaxed_in": "r²SCAN", "starting_structure": "a guess, made by putting other elements into another crystal's structure, and relaxing or resizing it with learned potentials"}, "values": {"sites": {"Zr": {"Vzz_1e21_V_per_m2": -0.84, "asymmetry": 0.0, "isotope": "91Zr", "quadrupole_coupling_size_MHz": 3.59, "highest_NQR_line_MHz": 1.08}, "Zn1": {"Vzz_1e21_V_per_m2": 0.0}, "Zn2": {"Vzz_1e21_V_per_m2": -3.24, "asymmetry": 0.92, "Vzz_axis": "along ⟨110⟩", "isotope": "67Zn", "quadrupole_coupling_size_MHz": 9.57, "highest_NQR_line_MHz": 2.56}, "Zn3": {"Vzz_1e21_V_per_m2": 0.1, "asymmetry": 0.0, "Vzz_axis": "along ⟨111⟩ (towards a neighbouring Zn)", "isotope": "67Zn", "quadrupole_coupling_size_MHz": 0.288, "highest_NQR_line_MHz": 0.086}, "Zn4": {"Vzz_1e21_V_per_m2": 0.95, "asymmetry": 0.0, "Vzz_axis": "along ⟨111⟩", "isotope": "67Zn", "quadrupole_coupling_size_MHz": 2.8, "highest_NQR_line_MHz": 0.84}, "B": {"Vzz_1e21_V_per_m2": 0.0}}}, "ground_state": {"method": "r²SCAN", "program": "dft", "energy_above_hull_meV_per_atom": 0, "magnetic_order": "none"}, "notes_on_the_results": {"notes": ["At Zn3, a coarser mesh of k-points changes the gradient by 14%.", "At Zr, a coarser mesh of k-points may change the gradient by up to a quarter, or by 0.04 × 10²¹ V/m² where it is small.", "Where the asymmetry is near 1, Vzz's sign and axis say little."]}, "run_times": {"this_property": ["r²SCAN single point with electric field gradients (30 atoms, 6×6×6 k-mesh): 8 s on 16 vCPUs (AMD EPYC).", "r²SCAN single point with electric field gradients (30 atoms, 5×5×5 k-mesh): 57 s on 4 vCPUs (Intel Xeon).", "Together these used 5.9 vCPU-minutes."]}}